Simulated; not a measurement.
{"formula": "Pu2H4Se", "space_group": "R-3m", "property": "magnetic ordering temperature, exchange couplings and magnons", "method": {"name": "r²SCAN linear response, with a classical Monte Carlo", "program": "The DFT code and UppASD 6.0.2", "known_error": "Our tests had too few crystals with such spins to give its error."}, "notes": ["The spins are turned slightly, with all the electrons free to relax, and the energy is mapped on E = −Σ J e·e over pairs of unit vectors, so a positive J favours parallel spins.", "The response is on a k-mesh of 432 points, with 82 empty bands and a smearing of 0.05 eV.", "The Curie–Weiss temperature is much rougher than an ordering temperature, and can have the wrong sign where couplings compete.", "With the same couplings, quantum spins S would have mean-field and Curie–Weiss temperatures (S + 1)/S times as large as these classical ones.", "The remaining notes are on the crystal's structure and ground state.", "A partly filled 5f shell has several states in r²SCAN, and a calculation can end in one that is up to 0.1 eV per atom above the lowest, with another gap and another ranking of the magnetic orders.", "r²SCAN puts the filled 5f levels of plutonium too high and the empty ones too low, so the real gap may be much wider than r²SCAN's.", "The ground state's two gaps alone don't show whether spin–orbit coupling has inverted the bands.", "With spin–orbit coupling a gap in r²SCAN is usually too narrow, unless the bands are inverted, so it needn't be nearer the real one than the gap without.", "r²SCAN can choose the wrong magnetic order, or give one to a crystal that really has none."], "caution": "Some of these results are doubtful; see the notes after them.", "structure": {"cell": {"a": 3.864, "c": 21.888}, "sites": [["Pu", "6c", 0, 0, 0.2415], ["H", "6c", 0, 0, 0.1368], ["H", "6c", 0, 0, 0.4349], ["Se", "3a", 0, 0, 0]], "relaxed_in": "r²SCAN", "starting_structure": "a calculated one from the Alexandria database"}, "values": {"neel_temperature_K": null}, "ground_state": {"method": "r²SCAN", "program": "dft", "energy_above_hull_meV_per_atom": 0, "magnetic_order": "antiferromagnetic"}, "notes_on_the_results": {"notes": ["Because of the f moments of Pu, none of the figures below is given as a value.", "In this calculation it is an insulator. Its spins are Pu 4.98 μB, with what they induce around them. Spin–orbit coupling is left out, and the functional describes the f moments of Pu badly, so what follows may be far from the truth.", "The chief couplings in meV, each with the first atom's number of such neighbours and how their spins lie: Pu–Pu −1.51 (6 at 3.86 Å, parallel), −4.92 (3 at 3.96 Å, opposed), −0.10 (3 at 4.60 Å, opposed), −0.57 (3 at 5.54 Å, opposed), −2.18 (3 at 6.01 Å, opposed), −0.11 (6 at 6.69 Å, parallel).", "All of one atom's couplings add up to: Pu +15.1 meV. In such a sum each counts as positive where it favours this order. The model fades them out between 7 and 14 Å, and each sum is of the faded ones, though the chief couplings are given whole. In the model, parallel spins lie 24 meV per spin above this order, with the structure held.", "In the model this order is stable against every small turn, so no spiral, canting or other order lies lower.", "In a classical Monte Carlo (UppASD) it orders at 36 K, against 59 K in mean field. Couplings that oppose this order cancel 40% of those that favour it. The Monte Carlo's figure is sensitive to errors in that share. The Curie–Weiss temperature is −130 K for these classical spins.", "Magnons, by UppASD's linear spin-wave theory without anisotropy: their band is 9.7 meV wide, and long waves travel at 5.3 km/s in the fastest direction and 2.4 in the slowest.", "In our tests this response put near neighbours' couplings up to about 4 meV too far in favour of the order that it started from. With couplings as weak as these, that can decide whether the order is stable, and raise its temperature and its magnons' energies and speeds.", "The remaining notes are on the crystal's structure and ground state.", "The ground state's moments on plutonium are the spins alone, without the orbital moments that spin–orbit coupling brings. The real moments on plutonium, and their order, may be quite different, or they may vanish."]}, "run_times": {"this_property": ["r²SCAN single point (7 atoms, 196 k-points, spin-polarised, light settings): 26 s on 4 vCPUs (Intel Xeon).", "r²SCAN single point with exchange couplings (7 atoms, 432 k-points, spin-polarised): 4.9 min on 16 vCPUs (Intel Xeon).", "UppASD, classical Heisenberg Monte Carlo temperature scan with the model's ground state and spin waves (2 spins and 254 couplings per cell, supercells of some thousands of spins): 21 s on 16 vCPUs (AMD EPYC).", "Together these used 86 vCPU-minutes."]}}